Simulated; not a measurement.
{"formula": "YNiAl4", "space_group": "Cmcm", "property": "surface energy and work function", "of": {"face": "(0 1 0)", "termination": "half a plane of Al, with Al at 1.19 Å beneath it as cut"}, "method": {"name": "r²SCAN on a slab", "program": "dft", "known_error": "In our r²SCAN tests, work functions were 0.2 eV too low on average and up to 0.7 (37 faces of 16 crystals), and five elements' mean surface energies within 21% of measurement; compounds' are untested."}, "notes": ["The surface stress is rough: in our test on one face of a metal, it went from 0.8 to 1.9 N/m with the mesh and the thickness.", "The cut leaves half of one plane on each side, and a face that ends in a whole plane can have very different values.", "The cut breaks 22.5 Al–Al (2.86 to 2.94 Å) and 22.5 Y–Al (2.99 to 3.17 Å) bonds per nm², for the two new faces together.", "The slab is bare and stoichiometric. A learned potential (PET-OMat) chose its cut and starting positions, from which r²SCAN relaxed it. A reconstruction may have been missed, and no other thickness was tried."], "values": {"surface_energy_J_per_m2": 1.42, "work_function_eV": 4.09, "tensile_surface_stress_averaged_over_directions_N_per_m": 0.4, "outer_atoms_move_out_from_slab_middle_A": {"Al": -0.28}}, "structure": {"cell": {"a": 4.042, "b": 15.369, "c": 6.586}, "sites": [["Y", "4c", 0, 0.3824, 0.25], ["Ni", "4c", 0, 0.7264, 0.25], ["Al", "4a", 0, 0, 0], ["Al", "4c", 0, 0.5772, 0.25], ["Al", "8f", 0, 0.1897, 0.0534]], "relaxed_in": "r²SCAN", "starting_structure": "a calculated one from the Materials Project", "slab": {"atoms": 48, "thickness_A": 15.4, "surface_cell": {"a": 6.59, "b": 8.08, "gamma": 90.0}}}, "ground_state": {"method": "r²SCAN", "program": "dft", "energy_above_hull_meV_per_atom": 0, "magnetic_order": "none"}, "notes_on_the_results": {"notes": ["Another cut of this face gives 1.54 J/m², as the mean of its two sides."]}, "run_times": {"this_property": ["The learned potential PET-OMat, first guess at the structure, which DFT may not use (12 atoms): 9 s on 4 vCPUs (Intel Xeon).", "The learned potential PET-OMat, screening and relaxations of candidate slabs, 3 runs (at most 112 atoms): from 31 s (1 face) to 5.0 min (14 faces) on 16 vCPUs, summing to 6.5 min.", "r²SCAN relaxation in a fixed cell, 4 runs (cell with vacuum): from 24 s (24 atoms, 54 k-points, 4 steps) to 1.8 min (72 atoms, 18 k-points, 4 steps) on 16 vCPUs (AMD EPYC), summing to 3.9 min.", "r²SCAN single point, 8 runs: from 18 s (12 atoms, 1,134 k-points) to 65 s (72 atoms, 36 k-points, cell with vacuum) on 16 vCPUs (AMD EPYC), summing to 5.7 min.", "Together these used 4.3 vCPU-hours.", "These runs were for 4 cuts of its faces together."]}}